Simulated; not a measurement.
{"formula": "KCdAu3(CN)6", "space_group": "P312", "property": "band gap", "method": {"name": "HSE06, without phonons or spin–orbit coupling, but for the values that name the coupling", "program": "dft", "known_error": "In our tests on 150 semiconductors to which it gave 1 to 4 eV, HSE06 missed the measured gap by 0.3 eV on average, and was up to about 1 eV too narrow in ionic ones."}, "notes": ["The change that spin–orbit coupling makes to the gap is from HSE06 made self-consistent with it.", "In our tests on 16 gaps under 4 eV, HSE06 with the coupling was 0.2 eV narrower than measured on average, and it can be 1 eV narrower in an ionic crystal."], "structure": {"cell": {"a": 6.833, "c": 8.27}, "sites": [["K", "1a", 0, 0, 0], ["Cd", "1c", "1/3", "2/3", 0], ["Au", "3k", 0.8296, 0.1704, 0.5], ["C", "6l", 0.3366, 0.0257, 0.2921], ["N", "6l", 0.0633, 0.392, 0.1707]], "relaxed_in": "r²SCAN", "starting_structure": "a measured one from the Crystallography Open Database"}, "values": {"band_gap_eV": 2.97, "gap_type": "direct", "valence_top_at": "Γ", "conduction_bottom_at": "Γ", "least_direct_gap_eV": 2.97, "band_gap_with_spin_orbit_eV": 2.67, "least_direct_gap_with_spin_orbit_eV": 2.67}, "ground_state": {"method": "r²SCAN", "program": "dft", "energy_above_hull_meV_per_atom": 248, "band_gap_eV": 2.39, "band_gap_with_spin_orbit_eV": 2.1, "magnetic_order": "none"}, "run_times": {"this_property": ["HSE06 single point with band energies (17 atoms, 48 k-points, bands at 2 k-points): 45 s on 16 vCPUs (AMD EPYC).", "HSE06 single point (17 atoms, 18 k-points): 18 s on 16 vCPUs (AMD EPYC).", "HSE06+SOC single point (17 atoms, 18 k-points): 82 s on 16 vCPUs (AMD EPYC).", "Together these used 39 vCPU-minutes."]}}